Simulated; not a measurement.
{"formula": "Ba4Au3Ge20", "space_group": "Pm-3n", "property": "orbital make-up of the electronic states", "method": {"name": "r²SCAN, with Löwdin's projections of the states", "program": "our DFT code", "known_error": "In our tests on 61 crystals, our DFT code and VASP agreed within 0.05 eV on a centre and 1 point on a share nine times in ten, but another choice of orbitals often changes a share by 10 to 60% of itself, and typically moves a centre by 0.1 eV, or by 0.3 for an early metal's d and 0.7 for a metal's p."}, "notes": ["Our DFT code projects the states on free atoms' orbitals, made orthogonal by Löwdin's method, and our own script averages over energy, so counts and shares are approximate.", "A shell's centre is the mean energy of the middle 80% of its filled states, over all its element's atoms, and its marks are the means around their 10% and 90% points. Its count includes its share of the bonds, so a formally empty shell has one too.", "Energies are from the Fermi level, and states are counted down to −12 eV, or −17 for Ba 5p, Ge 4s and Ge 4p. A shell may have gaps between its marks, so its centre is a mean and needn't be a level. Weight in a distant band can pull a mark far out, and the centre too.", "Densities of states are of both spins, and are converged to about 5%, except beside narrow peaks and in dips. Those at the Fermi level are averaged over about 0.1 eV, so beside a steep edge they take in its tail.", "The rest of the states lies in shells that aren't named, such as most elements' outer s, or in no orbital, as between the atoms. Most metals' empty p shells aren't projected on, so their neighbours' counts and shares take in part of that weight.", "The empty d shell of Ba is projected on for the shares, and not for the counts.", "The d shell of Ba is wide enough to take in part of the neighbours' states, so its weight at the Fermi level can be too high.", "These states are calculated without spin–orbit coupling, which would split Au 5d and Ba 5p."], "structure": {"cell": {"a": 10.838}, "sites": [["Ba", "2a", 0, 0, 0], ["Ba", "6c", 0.25, 0, 0.5], ["Au", "6d", 0.25, 0.5, 0], ["Ge", "16i", 0.1832, 0.1832, 0.1832], ["Ge", "24k", 0, 0.117, 0.3084]], "relaxed_in": "r²SCAN", "starting_structure": "a calculated one from the Materials Project"}, "values": {"filled_shells": {"Ba 5p": {"electrons_per_atom": 6.0, "centre_eV": -14.3, "lower_mark_eV": -14.5, "upper_mark_eV": -13.3}, "Au 5d": {"electrons_per_atom": 9.6, "centre_eV": -4.71, "lower_mark_eV": -5.8, "upper_mark_eV": -3.0}, "Ge 4s": {"electrons_per_atom": 1.4, "centre_eV": -8.72, "lower_mark_eV": -11.5, "upper_mark_eV": -3.3}, "Ge 4p": {"electrons_per_atom": 2.9, "centre_eV": -3.4, "lower_mark_eV": -8.7, "upper_mark_eV": -0.8}}, "states_at_the_fermi_level_per_eV_per_atom": 0.28, "mean_states_per_eV_per_atom_in_ranges_from_the_fermi_level": {"−1.5 to 0 eV": 0.39, "−0.3 to 0 eV": 0.25, "0 to 0.3 eV": 0.12, "0 to 1.5 eV": 0.23}, "shares_at_the_fermi_level_percent": {"Ge 4p": 67, "Ge 4s": 11, "Ba 5d": 10, "Au 5d": 7, "the rest": 5}, "states_at_the_fermi_level_per_eV_per_atom_of_its_element": {"Ba 5d": 0.19, "Au 5d": 0.17, "Ge 4s": 0.042, "Ge 4p": 0.26}}, "ground_state": {"method": "r²SCAN", "program": "our DFT code", "energy_above_hull_meV_per_atom": 0, "magnetic_order": "none"}, "notes_on_the_results": {"notes": ["Within 1.5 eV of the Fermi level the density of states, per eV and atom and averaged over about 0.1 eV, is highest (0.55) at +1.40 eV. Unaveraged, it is under 0.002, as in a gap or a very light band, from about +0.18 to +0.63 eV.", "The remaining notes are on the crystal's structure and ground state.", "The ground state's Fermi level lies about 0.1 eV below a gap of about 0.5 eV, with 2 holes between them for every 54 atoms."]}, "run_times": {"this_property": ["Our DFT code, r²SCAN single point with density of states, 2 runs (54 atoms, 4×4×4 k-mesh, 6×6×6 k-mesh for the density of states): 2.0 to 2.5 min each on 16 vCPUs (AMD EPYC).", "Of these, the runs added for the analysis of the shells (methods run: r²SCAN) used 32 vCPU-minutes.", "Of these, the runs added for the analysis of the Fermi level (methods run: r²SCAN) used 40 vCPU-minutes.", "A calculation may also rest on runs that weren't added for it."]}}